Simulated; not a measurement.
{"formula": "Cs3Cd2PaO6", "space_group": "P-3m1", "property": "refractive index and optical absorption", "method": {"name": "r²SCAN by independent particles, moved to HSE06's gap, without excitons, local fields, phonons or spin–orbit coupling", "program": "dft", "known_error": "In our tests on 54 crystals with direct gaps over 1.2 eV, it missed the refractive index measured below the gap by 3% on average, while Abbe numbers were about a quarter too high, and absorption near the edge was often only half the measured."}, "notes": ["If p, d or f levels of Pa form a band edge, spin–orbit coupling mixes them, which can brighten a weak or forbidden transition, though not one that parity forbids, and can shrink the spread between polarisations. r²SCAN misplaces the f levels of Pa, so the transitions from or to them are unreliable.", "The onsets share the error of HSE06's gap. In our three tests on gaps that end in an empty f level, HSE06 without spin–orbit coupling lay 0 to 1.1 eV above the measured optical gap.", "The remaining notes are on the crystal's structure and ground state.", "Few compounds of Pa have been made, so a missing competing phase is likelier than usual.", "Where empty 5f levels set the gap, that in r²SCAN can be far narrower than a hybrid functional's, and we haven't tested it against measurement."], "structure": {"cell": {"a": 6.562, "c": 7.713}, "sites": [["Cs", "1a", 0, 0, 0], ["Cs", "2d", "1/3", "2/3", 0.2672], ["Cd", "2d", "1/3", "2/3", 0.6979], ["Pa", "1b", 0, 0, 0.5], ["O", "6i", 0.1514, 0.8486, 0.6744]], "relaxed_in": "r²SCAN", "starting_structure": "a calculated one from the Alexandria database"}, "values": {"refractive_index_at_long_wavelengths": 1.85, "electronic_permittivity": 3.4, "refractive_index_at_589_nm": 1.9, "refractive_index_at_589_nm_by_polarisation": {"across c": 1.92, "along c": 1.87}, "birefringence_at_long_wavelengths": 0.037, "birefringence_at_589_nm": 0.052, "abbe_number": 18, "onset_of_direct_absorption_at_1_per_μm_eV": 3.52, "onset_above_band_gap_eV": 0.65, "onset_of_direct_absorption_at_10_per_μm_eV": 3.73, "direct_absorption_at_589_nm_per_μm": 0, "efficiency_of_an_ideal_solar_cell_0.5_μm_thick_by_direct_absorption_percent": 1.2}, "ground_state": {"method": "r²SCAN", "program": "dft", "energy_above_hull_meV_per_atom": 76, "magnetic_order": "none"}, "notes_on_the_results": {"notes": ["Every transition is moved up by 0.90 eV, which makes the least direct gap 3.25 eV, as in HSE06. The band gap in HSE06 is 2.87 eV, and without phonons nothing is absorbed between the two.", "The transition across r²SCAN's least direct gap, at Γ, is forbidden or nearly so: its Kane energy 2|p|²/m is under 0.01 eV. The first transition at that point whose mean Kane energy is 1 eV or more lies 2.30 eV higher.", "Some polarisation reaches 1 per μm at 3.51 eV, and at 3.83 eV all of them do, a spread of 0.32 eV. By axis, it is first reached at 3.51 eV across c and 3.83 eV along c.", "Up to 10 eV, the mean ε₂, smoothed by 0.1 eV, has peaks of 1.5 at 4.4 eV, 2.6 at 5.6 eV, 3.1 at 6.7 eV and 2.6 at 8.2 eV.", "Sunlight (AM1.5G) offers 2.6 mA/cm² above the band gap of 2.87 eV, of which a film 500 nm thick on a mirror, with no reflection at its front, absorbs 0.5 by direct transitions. With only the radiative loss of a perfect absorber with that gap, a film's efficiency would be 1.2%. With so indirect a gap a real film also absorbs with a phonon's help, as silicon does, and could be far more efficient.", "Spin–orbit coupling, which is left out, narrows the band gap by 0.11 eV, but hardly changes the least direct one."]}, "run_times": {"this_property": ["HSE06 single point with band energies (12 atoms, 36 k-points, bands at 3 k-points): 35 s on 16 vCPUs (AMD EPYC).", "r²SCAN single point with independent-particle optics (12 atoms, 72 k-points, 124 bands, k·p interpolation between the k-points): 66 s on 4 vCPUs (Intel Xeon).", "r²SCAN single point with independent-particle optics (12 atoms, 72 k-points, 1 k-point for the optics, 33 empty bands): 30 s on 4 vCPUs (Intel Xeon).", "Together these used 16 vCPU-minutes."]}}